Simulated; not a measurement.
{"formula": "V3SeBr7", "space_group": "Cm", "property": "band gap", "method": {"name": "HSE06, without phonons or spin–orbit coupling", "program": "dft", "known_error": "In our tests on 44 magnetic insulators of 3d metals, HSE06 missed the measured gap, mostly an edge of absorption, by 0.7 eV on average, and was usually too wide."}, "notes": ["The least direct gap is taken within one spin.", "HSE06's band edges were sought on its k-mesh, at points where the ground state's bands lie at or near their edges, and where its own levels pointed to a narrower gap. So a place that symmetry doesn't fix is usually taken from those bands, and is only rough.", "HSE06 can hold up moments and open a false gap in a compound that is really a metal, as many with one d electron or a mixed valence are.", "Coordinates of k are in the reciprocal axes of the conventional cell.", "The remaining notes are on the crystal's structure and ground state.", "r²SCAN+U+rVV10 can choose the wrong magnetic order, or give one to a crystal that really has none.", "With a U, an order of the d orbitals can distort a crystal far more than it really does."], "caution": "The crystal's structure or ground state is in some doubt; see the notes after the results.", "structure": {"cell": {"a": 12.929, "b": 7.296, "c": 6.07, "beta": 90.46}, "sites": [["V", "2a", 0, 0, 0], ["V", "4b", 0.2462, 0.239, 0.9969], ["Se", "2a", 0.163, 0, 0.7663], ["Br", "2a", 0.3271, 0, 0.249], ["Br", "2a", 0.6674, 0, 0.7711], ["Br", "2a", 0.8305, 0, 0.2482], ["Br", "4b", 0.083, 0.2431, 0.2396], ["Br", "4b", 0.4129, 0.2541, 0.7712]], "relaxed_in": "r²SCAN+U+rVV10 (U = 1 eV on V)", "starting_structure": "a calculated one, made by putting other elements into a structure from the Materials Project or the Crystallography Open Database and relaxing it with the learned potential PET-OMat"}, "values": {"band_gap_eV": 2.03, "gap_type": "indirect", "valence_top_at": "near k = (1, 0.33, 0)", "conduction_bottom_at": "zone-boundary point k = (0, 0, 0.5)", "least_direct_gap_eV": 2.07, "least_direct_gap_at": "Γ", "sizes_of_the_largest_moments_within_atomic_spheres_μB": {"V": 1.87}}, "ground_state": {"method": "r²SCAN+U+rVV10", "program": "dft", "energy_above_hull_meV_per_atom": 57, "band_gap_eV": 0.91, "magnetic_order": "ferromagnetic", "kind_of_order_is_decided_in_this_method": false}, "notes_on_the_results": {"notes": ["Both edges belong to the majority spin.", "The remaining notes are on the crystal's structure and ground state.", "The crystal's relaxation began in space group P3m1 with 11 atoms in the primitive cell, and didn't keep that symmetry.", "The magnetic order is undecided, since an order that lay near or below parallel spins in rougher runs has no final run on this structure."]}, "run_times": {"this_property": ["HSE06 single point with band energies (11 atoms, 30 k-points, bands at 5 k-points, spin-polarised): 78 s on 16 vCPUs (Intel Xeon)."]}}